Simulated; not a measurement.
{"formula": "C16H16N2O2", "space_group": "P-1", "property": "orbital make-up of the electronic states", "method": {"name": "r²SCAN+rVV10, with Löwdin's projections of the states", "program": "our DFT code", "known_error": "In our tests on 61 crystals, our DFT code and VASP agreed within 0.05 eV on a centre and 1 point on a share nine times in ten, but another choice of orbitals often changes a share by 10 to 60% of itself, and typically moves a centre by 0.1 eV, or by 0.3 for an early metal's d and 0.7 for a metal's p."}, "notes": ["Our DFT code projects the states on free atoms' orbitals, made orthogonal by Löwdin's method, and our own script averages over energy, so counts and shares are approximate.", "A shell's centre is the mean energy of the middle 80% of its filled states, over all its element's atoms, and its marks are the means around their 10% and 90% points. Its count includes its share of the bonds, so a formally empty shell has one too.", "Energies are from the valence-band top, and states are counted down to −12 eV. A shell may have gaps between its marks, so its centre is a mean and needn't be a level. Weight in a distant band can pull a mark far out, and the centre too.", "The shares of the highest filled and the lowest empty state are means over any states that are degenerate with them. Those within 0.3 eV can differ, since a flatter band nearby can outweigh that state.", "The rest of the states lies in shells that aren't named, such as most elements' outer s, or in no orbital, as between the atoms.", "The remaining notes are on the crystal's structure and ground state.", "In a crystal of molecules, the gap in r²SCAN+rVV10 was typically 35 to 45% narrower than by G₀W₀ in our tests."], "caution": "Some of these results are doubtful; see the notes after them.", "values": {"filled_shells": {"C 2p": {"electrons_per_atom": 2.8, "centre_eV": -5.35, "lower_mark_eV": -9.7, "upper_mark_eV": -1.5}, "H 1s": {"electrons_per_atom": 0.7, "centre_eV": -6.04, "lower_mark_eV": -10.0, "upper_mark_eV": -3.1}, "O 2p": {"electrons_per_atom": 4.1, "centre_eV": -5.06, "lower_mark_eV": -8.5, "upper_mark_eV": -1.6}, "N 2p": {"electrons_per_atom": 3.4, "centre_eV": -4.0, "lower_mark_eV": -8.7, "upper_mark_eV": -0.5}}, "shares_within_0.3_eV_of_the_valence_band_top_percent": {"C 2p": 64, "N 2p": 19, "O 2p": 15, "H 1s": 2, "the rest": 1}, "shares_within_0.3_eV_of_the_conduction_band_bottom_percent": {"C 2p": 79, "N 2p": 14, "O 2p": 4, "H 1s": 1, "the rest": 3}, "shares_of_the_highest_filled_state_percent": {"C 2p": 62, "N 2p": 23, "O 2p": 13, "H 1s": 2, "the rest": 1}, "shares_of_the_lowest_empty_state_percent": {"C 2p": 79, "N 2p": 14, "O 2p": 4, "the rest": 3}}, "structure": {"cell": {"a": 8.327, "b": 9.046, "c": 10.448, "alpha": 111, "beta": 95.53, "gamma": 110.63}, "sites": [["C", "2i", 0.0309, 0.4212, 0.2718], ["C", "2i", 0.0438, 0.7603, 0.7908], ["C", "2i", 0.0618, 0.4933, 0.6525], ["C", "2i", 0.0866, 0.9527, 0.3593], ["C", "2i", 0.2101, 0.2357, 0.1245], ["C", "2i", 0.2087, 0.8846, 0.2995], ["C", "2i", 0.2126, 0.8535, 0.1583], ["C", "2i", 0.2124, 0.8548, 0.7798], ["C", "2i", 0.2294, 0.5851, 0.6398], ["C", "2i", 0.3047, 0.7683, 0.7063], ["C", "2i", 0.3217, 0.8447, 0.3763], ["C", "2i", 0.3155, 0.4873, 0.556], ["C", "2i", 0.326, 0.7867, 0.0968], ["C", "2i", 0.3448, 0.3649, 0.8186], ["C", "2i", 0.4364, 0.778, 0.3164], ["C", "2i", 0.4396, 0.7498, 0.176], ["H", "2i", 0.0022, 0.352, 0.5993], ["H", "2i", 0.0102, 0.989, 0.2946], ["H", "2i", 0.1607, 0.4961, 0.2648], ["H", "2i", 0.1249, 0.8826, 0.097], ["H", "2i", 0.2076, 0.3219, 0.0736], ["H", "2i", 0.2484, 0.1368, 0.0584], ["H", "2i", 0.2428, 0.3452, 0.5035], ["H", "2i", 0.2676, 0.9958, 0.8293], ["H", "2i", 0.3042, 0.3105, 0.2291], ["H", "2i", 0.2601, 0.2582, 0.7173], ["H", "2i", 0.2635, 0.4046, 0.8873], ["H", "2i", 0.3187, 0.8666, 0.4848], ["H", "2i", 0.3298, 0.7632, -0.012], ["H", "2i", 0.4352, 0.8409, 0.698], ["H", "2i", 0.4292, 0.4759, 0.8013], ["H", "2i", 0.522, 0.7496, 0.3798], ["O", "2i", 0.037, 0.1438, 0.1356], ["O", "2i", 0.4505, 0.3106, 0.8914], ["N", "2i", 0.0633, 0.9681, 0.4832], ["N", "2i", 0.4724, 0.5601, 0.542]], "relaxed_in": "r²SCAN+rVV10", "starting_structure": "a measured one from the Crystallography Open Database"}, "ground_state": {"method": "r²SCAN+rVV10", "program": "our DFT code", "energy_above_hull_meV_per_atom": 243, "magnetic_order": "none"}, "notes_on_the_results": {"notes": ["What a shell has below the lowest energy that is counted, as in the 2s bands of N, O and F, is left out, so its count can be short. That limit may run through a band here, so the marks and centres of H 1s may depend on it.", "The remaining notes are on the crystal's structure and ground state.", "Its volume ends 8% smaller than in the measured structure from which it began. The calculation leaves out thermal and zero-point expansion."]}, "run_times": {"this_property": ["Our DFT code, r²SCAN+rVV10 single point with density of states (72 atoms, 48 k-points, 384-point k-mesh for the density of states): 3.7 min on 16 vCPUs (Intel Xeon)."]}}